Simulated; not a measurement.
{"formula": "Pd15Cu4Ag", "space_group": "P4/mmm", "property": "plasma frequency and Fermi velocity", "method": {"name": "r²SCAN", "program": "The DFT code and BoltzTraP2 26.3.1", "known_error": "In our tests on 28 metals, its plasma frequencies missed the measured ones by 13% in the median and were mostly too high, most of all in the magnets Fe and FeSn, at 1.7 and 2.6 times the measured."}, "caution": "Some of these results are doubtful; see the notes after them.", "values": {"plasma_frequency_eV": null, "rms_fermi_velocity_1e5_m_per_s": null, "resistivity_times_mean_free_path_1e-16_ohm_m2": null}, "structure": {"cell": {"a": 3.871, "c": 19.204}, "sites": [["Pd", "1a", 0, 0, 0], ["Pd", "2e", 0, 0.5, 0.5], ["Pd", "2g", 0, 0, 0.2045], ["Pd", "2g", 0, 0, 0.4014], ["Pd", "4i", 0, 0.5, 0.1061], ["Pd", "4i", 0, 0.5, 0.3029], ["Cu", "2h", 0.5, 0.5, 0.2043], ["Cu", "2h", 0.5, 0.5, 0.4015], ["Ag", "1c", 0.5, 0.5, 0]], "relaxed_in": "r²SCAN", "starting_structure": "a calculated one from the Alexandria database"}, "ground_state": {"method": "r²SCAN", "program": "dft", "energy_above_hull_meV_per_atom": 3, "magnetic_order": "none"}, "notes_on_the_results": {"notes": ["The sums over the Fermi surface are at 300 K, without spin–orbit coupling. The plasma frequency is Drude's, unscreened. All electrons are taken to have one mean free path λ, which isn't calculated. Correlations that make electrons heavier are left out. The figures below failed a check, so they are only a guide, and aren't given as values.", "The plasma frequency is 5.92 eV in the ab plane and 5.66 along c, with a root mean square of 5.83. The root-mean-square velocity is 4.09 × 10⁵ m/s. On their own k-mesh, these sums have 1.12 states per eV and atom at the Fermi level.", "The resistivity times λ is 7.22 × 10⁻¹⁶ Ω m² in the ab plane and 7.67 along c, with a harmonic mean of 7.37.", "These figures aren't quite converged: between the two densest k-meshes that were used, the lowest, the middle and the highest plasma frequency differ by 0.24, 0.18 and 0.18 eV, and their root mean square by 3%.", "These figures fail our check of the slopes at some points, where the interpolated ones are about 12% too shallow."]}, "run_times": {"this_property": ["r²SCAN single point with band energies, 82 runs (20 atoms, 144 k-points): from 16 s (bands at 169 k-points) to 2.1 min (bands at 210 k-points) on 16 vCPUs, summing to 56 min.", "BoltzTraP2, band interpolation and Boltzmann transport, 5 runs (20 atoms, 16 bands): from 6 s (44 irreducible k-points) to 23 s (1,224 irreducible k-points) on 4 vCPUs (Intel Xeon), summing to 66 s.", "BoltzTraP2, band interpolation and Boltzmann transport, 2 runs (20 atoms, 16 bands): 58 s (3,250 irreducible k-points) and 6.6 min (8,820 irreducible k-points) on 32 vCPUs (Intel Xeon).", "Together these used 19 vCPU-hours."]}}